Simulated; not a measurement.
{"property": "adsorption energy", "adsorbate": "H2S", "adsorbate_name": "hydrogen sulfide", "adsorbate_formula": "H2S", "surface": "bare Mo(110)", "series": ["Adsorption of the hydrides of Si, P, S and Cl on bare Mo(110), changing the element", "Adsorption of the hydrides of group 16 on bare Mo(110), changing the element", "Adsorption of H2S and the thiols, RSH, on bare Mo(110), changing the group R", "Adsorption of H2S on the close-packed faces of bare metals, changing the metal", "Adsorption of H2S on the metals, nitrides and oxides that meet in selective deposition, changing the surface"], "definition": "The energy of the slab with one adsorbate, less those of the relaxed clean slab and the free adsorbate, so that a negative one means binding. It has no zero-point, thermal or spin–orbit term.", "method": "Plane-wave PAW DFT, with a dipole correction and Gaussian smearing of 0.2 eV, extrapolated to none. r²SCAN+rVV10 relaxed the slabs at a cutoff of 570 eV with a Γ-centred 3×3 mesh. rev-vdW-DF2, vdW-DF2 and RPBE each relaxed the lowest structure and its references again, with no search of its own (so a looser form may be lower in it) and with the slab scaled to its own lattice, at 510 eV (570 for vdW-DF2). The free adsorbate is in a box, at Γ with 0.01 eV of smearing. The DFT code's cutoffs are the middle of a smooth edge, and its single points have its search for lower electronic states. The slab's runs have no spin.", "slab": "The slab was cut from the bulk crystal, with 4 atomic layers. The lowest 2 are held at the bulk's places. Its cell has 64 Mo, and one adsorbate on one side, which is 0.89 per nm².", "search": "The learned potential PET-MAD with D3 and another learned potential proposed poses from 208 starts and 40 further moves. DFT took a few steps in 10 trials, and went on to relax 5. The search was for the whole molecule, and didn't look for its reactions, whose products may lie much lower. Starts were put in contact, so a barrier may lie between the gas and a structure here.", "known_errors": "Against 16 measured energies of NH₃ and small organic molecules on Cu, Ag, Au and Pt, r²SCAN+rVV10 failed our check. It missed them by 0.22 eV on average (31% of their mean), always binding too strongly, and changes between like cases by 0.22 eV (42%). The other methods' errors in the energies were 11% in rev-vdW-DF2, 34% in vdW-DF2 and 55% in RPBE (4 cases). Against the RPA on its own structures, on Cu, Ru, Mo and TiN, r²SCAN+rVV10 bound molecules more strongly by 0.42 eV on average (44%, in 38 cases), and atoms and radicals by 0.45 eV (12%, in 17). rev-vdW-DF2 did so by 21% and 13%. In 70 random cases, two searches that were at least as thorough as this one differed by over 0.05 eV in five (by up to 1.2 eV, or about 50%), and in a sixth only one of them found a minimum with the molecule whole. So a lower structure is missed in a few per cent or more. In 25 cases, 1.3 to 2 times the area moved the energy by 0.02 eV on average (1%), and 0.19 at most. On ten metallic faces two more held layers moved CO's and O's energies by 0.06 eV on average (2%), and by 0.13 at most.", "adsorption_energy_eV": {"r²SCAN+rVV10": -1.35, "rev-vdW-DF2": -1.22, "vdW-DF2": -0.63, "RPBE": -0.64}, "agreement": "The 4 functionals agree on the sign. They span 0.72 eV, or 53% of r²SCAN+rVV10's value.", "lower_product_from_another_start": {"about": "So in r²SCAN+rVV10 the whole adsorbate is at best metastable. The barrier to this wasn't calculated and may be high, and other products may lie lower.", "binding": "It is split into S (bonded to the surface's Mo) and 2 × H (bonded to the surface's Mo). Within the adsorbate 2 S–H bonds opened.", "energy_from_the_same_zero_eV": {"r²SCAN+rVV10": -4.9, "rev-vdW-DF2": -4.49, "vdW-DF2": -3.7, "RPBE": -3.8}}, "log10_of_the_desorption_rate_per_s": {"about": "Only an estimate, which takes the binding energy for the barrier. Its prefactor of 1e15 per second is assumed, and could be off by two or three powers of ten. Each 0.1 eV of error in the energy is about another, and r²SCAN+rVV10 mostly binds too strongly, so the true rate is probably higher, and may lie outside the range. A reaction may come first.", "150 °C": {"r²SCAN+rVV10": -1, "range_over_the_functionals": [-1, 7]}, "300 °C": {"r²SCAN+rVV10": 3, "range_over_the_functionals": [3, 9]}}, "in_r²SCAN+rVV10": {"geometry": {"about": "A bond here is a distance within 0.4 Å of the sum of two covalent radii, or 0.3 Å with H.", "binding": "Its S is bonded to 2 Mo of the surface.", "bonds_to_the_surface": {"adsorbate S (which had bonds to 2 H) to surface Mo": {"ang": [2.45, 2.45], "bond_index_ICOBI": [0.41, 0.41]}}, "height_of_its_lowest_S_over_the_outermost_Mo_ang": 2.06, "its_most_changed_bonds_free_and_adsorbed_ang": {"S–H": [[1.341, 1.364], [1.341, 1.364]]}, "angles_free_and_adsorbed_deg": {"at its bonded S": [[91.9], [93.8]]}, "largest_move_in_the_slab_but_for_H_ang": {"Mo": 0.09}, "shortest_distance_to_its_periodic_images_ang": 9.02}, "parts_of_the_energy_eV": {"straining_the_slab": 0.1, "straining_the_adsorbate": 0.02, "joining_the_two_in_those_shapes": -1.47}, "rVV10's_term_within_the_whole_eV": -0.23, "bader_charges_e": {"net_on_the_adsorbate's_atoms": -0.22, "at_its_closest_bonds_before_and_after": {"adsorbate S (which had bonds to 2 H)": [0.06, -0.22], "surface Mo": [-0.07, 0.11]}}, "dipole_of_the_free_adsorbate_debye": 1.01, "work_function_clean_and_covered_eV": [4.74, 4.14], "d_band_centre_of_the_clean_site_from_the_fermi_level_eV": {"Mo": -0.22}, "vibrations": {"about": "Harmonic and unscaled. The slab is fixed but for atoms bonded to the adsorbate (unless 6.5 or more times as heavy as their partner), so some modes are partly the slab's. The zero-point change is with all of it fixed. The adsorbed list has only modes with over 12% of their kinetic energy on the adsorbate. Modes against the surface are rough, and those under 100 cm⁻¹ aren't listed.", "free_per_cm": [2717, 2702, 1202], "adsorbed_per_cm": [2441, 2410, 1206, 566, 508, 463, 289, 244, 142, 122], "change_of_zero_point_energy_on_adsorption_eV": 0.09}, "other_relaxed_structures": [{"binding": "Its S is bonded to 1 Mo of the surface.", "closest_bonds": ["adsorbate S (which had bonds to 2 H) to surface Mo, 2.52 Å"], "energy_from_the_same_zero_eV": -0.96}], "structure": {"about": "In Å, from the slab's nearest atom, with z along the outward normal.", "cell_ang": [[10.891, 0.0, 0.0], [-3.63, 10.268, 0.0], [0.0, 0.0, 24.0]], "adsorbate": ["S -1.40 0.04 2.00", "H -1.38 -0.96 2.94", "H -1.43 1.03 2.93"], "nearest_atoms_of_the_slab": ["Mo 0.00 0.00 0.00", "Mo -2.81 0.07 0.00", "Mo -0.95 2.63 -0.10", "Mo -1.86 -2.56 -0.10", "Mo 0.88 -2.55 -0.07", "Mo -3.68 2.63 -0.06", "Mo -1.85 1.31 -2.19", "Mo -0.96 -1.24 -2.19", "Mo 2.68 0.04 -0.06", "Mo -5.49 0.04 -0.06"]}}, "as_the_other_functionals_relaxed_it": {"rev-vdW-DF2": {"lattice_longer_by_percent": 0.1, "bond_from_its_S_to_Mo_ang": 2.45}, "vdW-DF2": {"lattice_longer_by_percent": 2.7, "bond_from_its_S_to_Mo_ang": 2.57}, "RPBE": {"lattice_longer_by_percent": 1.0, "bond_from_its_S_to_Mo_ang": 2.48}}, "orbital_levels_from_the_vacuum_eV": {"about": "An empty level within 1.2 eV of the vacuum is left out.", "r²SCAN+rVV10": {"free_adsorbate": {"highest_filled": -6.54}}}, "runs_below": "They are those on the slab with its adsorbate, and any that ran out of memory. The references' had like inputs, and are left out with their warnings. The first steps were stopped after six on purpose, which the DFT code can call a failure.", "run_times": ["relaxations with a learned potential, and not DFT, 2 runs (67 atoms): 1 to 18 s each on one shared H100.", "anneals by molecular dynamics, and relaxations with a learned potential, and not DFT (67 atoms): 45 s on one shared H100.", "search for poses with the learned potential PET-MAD-S 1.6.0 and D3 (67 atoms): 283 s on 16 vCPUs (AMD EPYC).", "r²SCAN+rVV10 first steps from several poses in the DFT code, 3 runs (67 atoms): 380 to 828 s each on 8 vCPUs (AMD EPYC).", "r²SCAN+rVV10 relaxation, 3 runs (67 atoms): 85 to 270 s each on 8 vCPUs (AMD EPYC).", "r²SCAN+rVV10 forces at displaced structures, for vibrations, in the DFT code (67 atoms): 2,038 s on 8 vCPUs (AMD EPYC).", "r²SCAN+rVV10 single point, 3 runs (67 atoms): 202 to 382 s each on 8 vCPUs (AMD EPYC).", "rev-vdW-DF2 relaxation, 2 runs (67 atoms): 138 to 159 s each on 8 vCPUs (AMD EPYC).", "rev-vdW-DF2 single point, 2 runs (67 atoms): 64 to 76 s each on 8 vCPUs (AMD EPYC).", "vdW-DF2 relaxation, 2 runs (67 atoms): 182 to 260 s each on 8 vCPUs (AMD EPYC).", "vdW-DF2 single point, 2 runs (67 atoms): 75 to 97 s each on 8 vCPUs (AMD EPYC).", "RPBE relaxation, 2 runs (67 atoms): 127 to 203 s each on 8 vCPUs (AMD EPYC).", "RPBE single point, 2 runs (67 atoms): 60 to 63 s each on 8 vCPUs (AMD EPYC)."]}